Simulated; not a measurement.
{"formula": "Sr2In2O5", "space_group": "C2/m", "property": "doping limits", "method": {"name": "r²SCAN supercells of the charged native defects, at one k-point, corrected for their size, and set against HSE06's band edges", "program": "VASP 6.6.1, with our DFT code for the band edges and the permittivity, and pydefect 0.10.1 for the correction", "known_error": "Where two crystals' limits differed by 0.75 eV or more, the one with the lower value had reached the higher measured carrier density in 26 of 26 p-type pairs, mostly against three oxides, and 36 of 47 n-type ones, and in wide gaps the limits can be too hopeful by 0.7 eV or more."}, "notes": ["The limits are from vacancies of Sr, In and O; interstitial Sr, In and O; the antisites O on Sr, O on In, Sr on O, In on O, In on Sr and Sr on In. Net charges are in brackets, with any spin. With its electrons paired, each is taken at its usual charges, or, if it has none, at growing charges of both signs, up to one that is too great for it, and beyond 4 only as far as its ions' full charges lead. Unpaired electrons are tried where one of those states has a level for them. A listed state needn't be the defect's stable one anywhere in the gap, and at a high charge may include carriers that the host traps beside it. The supercell has 72 atoms, and its images lie 10.6 Å apart. There, at one mean-value k-point, away from Γ, VASP relaxed 104 defect structures with PBEsol, and then, with r²SCAN, each defect's best at each charge that it held. A relaxation stops, often at its first step in the second functional, once it is predicted to gain under 4 meV more in the first or 8 meV in the second, and that gain is counted. One that runs out of steps may have up to 50 meV left. The size correction (after Kumagai and Oba) uses a static permittivity of 10.8 to 18.6 by axis.", "A limit is the Fermi level at which the first of these native defects costs nothing, and says nothing of whether a dopant dissolves or is shallow.", "The remaining notes are on the crystal's structure and ground state.", "The gap of an oxide of Zn, Cd, In or tetravalent Sn in r²SCAN is often half the real one."], "caution": "Some of these results are doubtful; see the notes after them.", "values": {"host_band_gap_eV": 3.03, "p_type_limit_above_valence_band_eV": 0.92, "n_type_limit_below_conduction_band_eV": -0.32, "growth_for_these_limits": "the best for each doping"}, "structure": {"cell": {"a": 11.621, "b": 4.124, "c": 6.694, "beta": 123.84}, "sites": [["Sr", "4i", 0.3756, 0, 0.7252], ["In", "4i", 0.1117, 0, 0.8079], ["O", "2a", 0, 0, 0], ["O", "4i", 0.122, 0, 0.4998], ["O", "4i", 0.3497, 0, 0.0836]], "relaxed_in": "r²SCAN", "starting_structure": "a calculated one from the Alexandria database"}, "ground_state": {"method": "r²SCAN", "program": "our DFT code", "energy_above_hull_meV_per_atom": 87, "magnetic_order": "none"}, "notes_on_the_results": {"notes": ["Aligned by the mean electrostatic potential, HSE06's valence-band top lies 0.64 eV below r²SCAN's, and its conduction-band bottom 0.17 eV above r²SCAN's, whose gap is 2.22 eV with the supercell's settings. The chemical potentials are bounded by the crystal's competing phases, calculated in our DFT code with r²SCAN at 0 K, and by O₂ at 1000 K and 1 bar, with free energies from CODATA and the NIST-JANAF tables. Any lower form of its own formula is ignored. These energies put the crystal 87 meV per atom above its competing phases of other formulas, so it is taken as level with them, which narrows the chemical potentials' range or fixes them. No growth is in equilibrium with so unstable a crystal. Its own atoms' chemical potentials are on average 0.09 eV higher than those that are used, and one element's may be many times that, which could shift a limit either way.", "p-type limit: 0.92 eV, counted from the valence-band top into the gap. With the Fermi level there, the O vacancy (2+) costs nothing. This is with chemical potentials, counted from the elements at 0 K, of −4.85 eV for Sr, −3.22 eV for In and −1.10 eV for O, in equilibrium with O₂ gas at 1000 K and 1 bar, solid SrO from the Materials Project and solid SrIn₂O₄ from the Materials Project.", "In that growth, with the Fermi level at the valence-band top, the formation energies, in the order in which the donors would pin it, are −1.85 eV for the O vacancy (2+), −0.54 eV for In on Sr (+), −1.15 eV for In on O (5+), −0.47 eV for interstitial In (3+), −0.09 eV for Sr on O (4+), 1.20 eV for In on O (4+, spin 1/2), 0.81 eV for interstitial Sr (2+), 2.18 eV for Sr on O (3+, spin 1/2), 0.83 eV for the O vacancy (+, spin 1/2), 2.67 eV for In on O (3+), 2.52 eV for interstitial In (2+, spin 1/2), 4.18 eV for Sr on O (2+), 5.27 eV for In on O (2+, spin 1/2), 4.98 eV for O on In (+, spin 1), 5.12 eV for interstitial In (+) and 7.68 eV for In on O (+). Around the O vacancy (2+), its 2 nearest In (at first 2.28 Å away) move about 0.2 Å outwards, and its 4 nearest Sr (at first 2.60 Å away) move about 0.15 Å outwards.", "n-type limit: −0.32 eV, counted from the conduction-band bottom into the gap, and so inside the band. Only with the Fermi level there would Sr on In (−) cost nothing. In a gap this wide, the error in that edge leaves it open whether n-type doping is hindered. This is with chemical potentials, counted from the elements at 0 K, of −2.70 eV for Sr, 0.00 eV for In and −3.25 eV for O, in equilibrium with elemental In, solid SrO from the Materials Project and solid SrIn₂O₄ from the Materials Project.", "In that growth, with the Fermi level at the conduction-band bottom, the formation energies, in the order in which the acceptors would pin it, are 0.32 eV for Sr on In (−), 0.94 eV for the Sr vacancy (2−), 2.50 eV for the In vacancy (3−), 4.07 eV for O on Sr (4−), 2.38 eV for interstitial O (2−), 1.60 eV for In on Sr (−), 4.90 eV for O on Sr (3−, spin 1/2), 3.71 eV for the In vacancy (2−, spin 1/2), 6.65 eV for O on In (3−), 6.94 eV for In on O (3−), 4.63 eV for O on Sr (2−), 5.96 eV for In on O (2−, spin 1/2), 3.16 eV for interstitial O (−, spin 1/2), 3.63 eV for the Sr vacancy (−, spin 1/2), 7.28 eV for O on In (2−, spin 1/2), 5.58 eV for In on O (−), 6.39 eV for O on Sr (−, spin 1/2) and 8.81 eV for O on In (−). Where a defect costs more at a greater charge, by these energies it never takes that charge with the Fermi level in the gap. For O on In (5−) and O on In (4−) there is only a rough estimate from PBEsol, by which each would pin the Fermi level later. Sr on In (−) has 6 O at 2.35 to 2.50 Å, where In had 6 O at 2.13 to 2.32 Å.", "HSE06 often falls short in a gap this wide. DD-RSH-CAM, a hybrid whose exact exchange follows the crystal's screening in r²SCAN, puts the band edges 4.2 eV apart, by our DFT code and without spin–orbit coupling. In oxides that is often 0.5 eV or more too wide. With its edges in place of HSE06's, the same defects would give a p-type limit of 1.76 eV and an n-type limit of −0.02 eV. In our tests on four oxides and nitrides, published n-type limits lay within about 0.2 eV of DD-RSH-CAM's, and three p-type ones between the two hybrids'.", "O on Sr (2+), O on Sr (+), O on In (3+) and O on In (2+) are left out, since each doesn't hold that charge here, and takes electrons from the valence band or from distant atoms. Sr on O (2−) and Sr on O (−) are left out, since each doesn't hold that charge here, and gives electrons to the conduction band or to distant atoms. Whether a defect holds a charge was tested only in PBEsol or r²SCAN, so a state that is left out might be held with the Fermi level between r²SCAN's band edge and HSE06's. The n-type limit lies beyond r²SCAN's own band edge, so such a state could pin the Fermi level sooner. A hole or an electron in a wide orbital that is made of a band's own states is taken to move with that band's edge from r²SCAN to HSE06. The formation energies above include that change, which is 0.17 eV for interstitial In (2+, spin 1/2), 0.17 eV for In on O (4+, spin 1/2) and 0.64 eV for the Sr vacancy (−, spin 1/2).", "The remaining notes are on the crystal's structure and ground state.", "Another structure of this formula, a measured one (COD 2002271) in space group Ima2, lies 41 meV per atom below the crystal."]}, "run_times": {"this_property": ["Our DFT code, r²SCAN single point (9 atoms, 72 k-points): 4 s on 4 vCPUs (AMD EPYC).", "Our DFT code, HSE06 single point with band energies (9 atoms, 72 k-points, bands at 3 k-points): 80 s on 16 vCPUs (Intel Xeon).", "Our DFT code, r²SCAN single point with band energies (9 atoms, 135 k-points, bands at 4 k-points): 4 s on 4 vCPUs (AMD EPYC).", "Our DFT code, r²SCAN DFPT Γ-point phonons, permittivity and Born charges with their ground state (9 atoms, 120 k-points, further k-points of its own for the field's response): 32 s on 16 vCPUs (AMD EPYC).", "pydefect, finite-size charge corrections, 141 runs: 2 to 5 s each on 4 vCPUs (AMD EPYC), summing to 5.1 min.", "Our DFT code, r²SCAN DFPT permittivity and Born charges with their ground state (9 atoms, 120 k-points, further k-points of its own for the field's response): 19 s on 16 vCPUs (AMD EPYC).", "Our DFT code, RPA@r²SCAN dielectric matrix at one q-point with its ground state (9 atoms, 4 k-points, 1,196 empty bands, 150 eV screening cutoff): 9 s on 16 vCPUs (AMD EPYC).", "Our DFT code, DD-RSH-CAM single point (9 atoms, 72 k-points): 21 s on 16 vCPUs (AMD EPYC).", "Our DFT code, DD-RSH-CAM's screened stand-in single point with band energies (9 atoms, 72 k-points, bands at 3 k-points): 42 s on 16 vCPUs (AMD EPYC).", "Its runs, timed or not, include those on the perfect crystal, and any on an element, but not those behind its hull of competing phases."]}}